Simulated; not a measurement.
{"formula": "TlNpSn2Cl8", "space_group": "P-1", "property": "refractive index and optical absorption", "method": {"name": "r²SCAN+rVV10 by independent particles, moved to HSE06's gap, without excitons, local fields, phonons or spin–orbit coupling", "program": "dft", "known_error": "We have no test on magnets, and in our tests on 54 other crystals with direct gaps over 1.2 eV, it missed the refractive index measured below the gap by 3% on average."}, "notes": ["In a magnet one shift for all transitions is crude, and those within an ion's own shell, which colour many such crystals, are missing. With Tl and Np, spin–orbit coupling could lower the edge by anything from almost nothing to about 1.2 eV, and no value from this spectrum is corrected for that. If p, d or f levels of Tl and Np form a band edge, spin–orbit coupling mixes them, which can brighten a weak or forbidden transition, though not one that parity forbids, and can shrink the spread between polarisations. r²SCAN+rVV10 misplaces the f levels of Np, so the transitions from or to them are unreliable.", "Spin–orbit coupling, which is left out, splits a partly filled f shell, and may change the gap and this spectrum markedly.", "The onsets share the error of HSE06's gap. We have no test on such magnets, and in our tests on four magnetic dioxides of actinides HSE06 missed the measured gap by 0.3 eV on average.", "Coordinates of k are in the reciprocal axes of the conventional cell.", "The remaining notes are on the crystal's structure and ground state.", "A partly filled 5f shell has several states in r²SCAN, and a calculation can end in one that is up to 0.1 eV per atom above the lowest, with another gap and another ranking of the magnetic orders.", "The ground state's moments on neptunium are the spins alone, without the orbital moments that spin–orbit coupling brings. The real moments on neptunium, and their order, may be quite different, or they may vanish.", "r²SCAN puts the filled 5f levels of neptunium too high and the empty ones too low, so the real gap may be much wider than r²SCAN's, as it was by 1.5 to 2 eV in our tests of three dioxides.", "With spin–orbit coupling a gap in r²SCAN+rVV10 is usually too narrow, so it needn't be nearer the real one than the gap without.", "r²SCAN+rVV10 can choose the wrong magnetic order, or give one to a crystal that really has none."], "caution": "Some of these results are doubtful; see the notes after them.", "structure": {"cell": {"a": 6, "b": 6.67, "c": 9.258, "alpha": 83.93, "beta": 85.42, "gamma": 90.21}, "sites": [["Tl", "1a", 0, 0, 0], ["Np", "1b", 0, 0, 0.5], ["Sn", "2i", 0.532, 0.5095, 0.2411], ["Cl", "2i", 0.2295, 0.8309, 0.2777], ["Cl", "2i", 0.2602, 0.3487, 0.4675], ["Cl", "2i", 0.273, 0.8716, 0.7161], ["Cl", "2i", 0.252, 0.3843, 0.0802]], "relaxed_in": "r²SCAN+rVV10", "starting_structure": "a calculated one from the Alexandria database"}, "values": {"refractive_index_at_long_wavelengths": 1.92, "electronic_permittivity": 3.71, "refractive_index_at_589_nm": 1.98, "refractive_index_at_589_nm_by_polarisation": {"at 32° from a": 1.94, "at 41° from b": 1.97, "at 24° from c": 2.02}, "birefringence_at_long_wavelengths": 0.073, "birefringence_at_589_nm": 0.08, "abbe_number": 24, "onset_of_direct_absorption_at_1_per_μm_eV": 3.81, "onset_above_band_gap_eV": 0.53, "onset_of_direct_absorption_at_10_per_μm_eV": 5.01, "direct_absorption_at_589_nm_per_μm": 0, "efficiency_of_an_ideal_solar_cell_0.5_μm_thick_by_direct_absorption_percent": 0.9}, "ground_state": {"method": "r²SCAN+rVV10", "program": "dft", "energy_above_hull_meV_per_atom": 85, "magnetic_order": "ferromagnetic", "kind_of_order_is_decided_in_this_method": false}, "notes_on_the_results": {"notes": ["Every transition is moved up by 1.42 eV, which makes the least direct gap 3.32 eV, as in HSE06. The band gap in HSE06 is 3.27 eV, and without phonons nothing is absorbed between the two.", "The transition across r²SCAN+rVV10's least direct gap, at a point near k = (0.17, −0.39, 0.41), is forbidden or nearly so: its Kane energy 2|p|²/m is under 0.01 eV. The first transition at that point whose mean Kane energy is 1 eV or more lies 2.07 eV higher.", "Direct absorption that is under 1 per μm, but can still matter in a thick piece, begins at the least direct gap of 3.32 eV.", "Some polarisation reaches 1 per μm at 3.43 eV, but from 3.51 to 3.67 eV none does, and only at 3.89 eV do they all. The first polarisation lies at 28° from a and the last at 12° from c, 87° apart. In between, the strongest absorption falls back to 0.73 per μm, at 3.55 eV.", "Up to 10 eV, the mean ε₂, smoothed by 0.1 eV, has a peak of 5.8 at 7.8 eV.", "A weaker band lies below the main absorption, and the onset at 1 per μm may be either's.", "The remaining notes are on the crystal's structure and ground state.", "The magnetic order is undecided, since the lowest states are too close to rank with confidence.", "The magnetic order is in doubt, since the runs that ranked the orders may have filled the orbitals differently."]}, "run_times": {"this_property": ["HSE06 single point with band energies, 2 runs (12 atoms, 18 k-points, bands at 8 k-points, spin-polarised): 6.3 to 18 min each on 16 vCPUs (Intel Xeon).", "PBEsol+U single point, 2 runs (12 atoms, 8 k-points, spin-polarised): 14 s to 1.9 min each on 4 vCPUs (Intel Xeon).", "PBEsol+U search for the lowest filling of the orbitals (12 atoms, 8 k-points, spin-polarised, light settings): 2.9 min on 4 vCPUs (Intel Xeon).", "r²SCAN+rVV10 single point with independent-particle optics, 2 runs (12 atoms, 112 k-points, spin-polarised): 8.8 min (1 k-point for the optics, 36 empty bands) and 26 min (77 empty bands, k·p interpolation between the k-points) on 16 vCPUs (Intel Xeon).", "Together these used 16 vCPU-hours."]}}